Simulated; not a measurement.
{"formula": "MnNi2Ir", "space_group": "I-4m2", "property": "orbital make-up of the electronic states", "method": {"name": "r²SCAN, with Löwdin's projections of the states", "program": "our DFT code", "known_error": "In our tests on 61 crystals, our DFT code and VASP agreed within 0.05 eV on a centre and 1 point on a share nine times in ten, but another choice of orbitals often changes a share by 10 to 60% of itself, and typically moves a centre by 0.1 eV, or by 0.3 for an early metal's d and 0.7 for a metal's p."}, "notes": ["Our DFT code projects the states on free atoms' orbitals, made orthogonal by Löwdin's method, and our own script averages over energy, so counts and shares are approximate.", "A shell's centre is the mean energy of the middle 80% of its filled states, over all its element's atoms, and its marks are the means around their 10% and 90% points. Its count includes its share of the bonds, so a formally empty shell has one too.", "Energies are from the Fermi level, and states are counted down to −12 eV. A shell may have gaps between its marks, so its centre is a mean and needn't be a level. Weight in a distant band can pull a mark far out, and the centre too.", "Densities of states are of both spins, and are converged to about 5%, except beside narrow peaks and in dips. Those at the Fermi level are averaged over about 0.1 eV, so beside a steep edge they take in its tail.", "The rest of the states lies in shells that aren't named, such as most elements' outer s, or in no orbital, as between the atoms. Most metals' empty p shells aren't projected on, so their neighbours' counts and shares take in part of that weight.", "These states are calculated without spin–orbit coupling, which would split Ir 5d.", "The remaining notes are on the crystal's structure and ground state.", "r²SCAN can give a metal moments that are too large, or that the real one lacks, and can choose the wrong order."], "structure": {"cell": {"a": 3.642, "c": 7.291}, "sites": [["Mn", "2a", 0, 0, 0], ["Ni", "2b", 0, 0, 0.5], ["Ni", "2c", 0, 0.5, 0.25], ["Ir", "2d", 0, 0.5, 0.75]], "relaxed_in": "r²SCAN", "starting_structure": "a calculated one from the Alexandria database"}, "values": {"filled_shells": {"Mn 3d": {"electrons_per_atom": 5.6, "centre_eV": -2.9, "lower_mark_eV": -5.1, "upper_mark_eV": -0.9}, "Ni 3d": {"electrons_per_atom": 8.8, "centre_eV": -2.1, "lower_mark_eV": -4.3, "upper_mark_eV": -0.7}, "Ir 5d": {"electrons_per_atom": 8.1, "centre_eV": -3.43, "lower_mark_eV": -5.4, "upper_mark_eV": -0.7}}, "states_at_the_fermi_level_per_eV_per_atom": 0.72, "mean_states_per_eV_per_atom_in_ranges_from_the_fermi_level": {"−1.5 to 0 eV": 1.59, "−0.3 to 0 eV": 0.88, "0 to 0.3 eV": 0.93, "0 to 1.5 eV": 0.53}, "shares_at_the_fermi_level_percent": {"Ni 3d": 52, "Ir 5d": 24, "Mn 3d": 13, "the rest": 10}, "states_at_the_fermi_level_per_eV_per_atom_of_its_element": {"Mn 3d": 0.39, "Ni 3d": 0.75, "Ir 5d": 0.7}}, "ground_state": {"method": "r²SCAN", "program": "our DFT code", "energy_above_hull_meV_per_atom": 50, "magnetic_order": "antiferromagnetic"}, "notes_on_the_results": {"notes": ["Within 1.5 eV of the Fermi level the density of states, per eV and atom and averaged over about 0.1 eV, is highest (2.67) at the lower end of that range. Within 1.5 eV of the Fermi level it is lowest (0.18) at +1.35 eV."]}, "run_times": {"this_property": ["Our DFT code, r²SCAN single point with density of states (8 atoms, 500 k-points, 2,916-point k-mesh for the density of states, spin-polarised): 60 s on 16 vCPUs (AMD EPYC)."]}}